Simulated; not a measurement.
{"title": "HF breaking the last Ge–Si back bond of (*Si)GeF₃, with H₂O as the proton's relay, on Si₀.₅Ge₀.₅(100)-(2×1), with one H on each dimer atom (after 2 HF), at site 5", "sort": "cleavage of the last back bond", "process": "chemical etching, by neutral molecules or atoms in a vacuum, with no ions, light or solvent", "equation": "(*Si)GeF₃ + HF(g) + H₂O(g) → *SiH + GeF₄(g) + H₂O(g)", "notation": "A star marks an atom that is bound to the rest of the solid, a dot a dangling bond, and (g) one molecule or atom in the gas.", "surface": "Si₀.₅Ge₀.₅(100)-(2×1), with one H on each dimer atom. On the reacting Ge atom, F took the place of H. The surface had already been through (*Ge)(*Si)(*SiH)GeF + HF(g) → (*Ge)(*Si)GeF₂ + *SiH₂. Then came (*Ge)(*Si)GeF₂ + HF(g) → (*Si)GeF₃ + *GeH. Each earlier step gave the lowest such product that a search found, whatever its barrier.", "molecules": ["HF, hydrogen fluoride", "H₂O, water"], "series": [{"series": "A molecule breaks one of a surface atom's bonds (the etchant: HF; the surface: Si₀.₅Ge₀.₅(100)-(2×1), with one H on each dimer atom; the site: 5; the bond: to *Si (a back bond); the atom's end groups: F₃; the atom's bonds to the solid: 1; the earlier steps: 2 × HF)", "what_changes": "the proton's relay", "here": "H₂O"}, {"series": "A molecule breaks one of a surface atom's bonds (the etchant: HF; the proton's relay: H₂O; the atom's end groups: F₃; the atom's bonds to the solid: 1; the earlier steps: 2 × HF; the kind of bond: one to the solid)", "what_changes": "the surface and its site", "here": "Si₀.₅Ge₀.₅(100)-(2×1), with one H on each dimer atom; site 5; (*Si)GeF₃; bond to *Si (a back bond)"}, {"series": "A molecule breaks one of a surface atom's bonds (the etchant: HF; the proton's relay: H₂O; the surface: Si₀.₅Ge₀.₅(100)-(2×1), with one H on each dimer atom; the site: 5; the atom's end groups at first: F; the kind of bond: one to the solid; the earlier steps' gas: HF)", "what_changes": "the number of earlier steps on that atom, and where an atom has unlike bonds the one that breaks", "here": "2, (*Si)GeF₃, bond to *Si (a back bond)"}], "method": {"slab": "The slab was cut from the bulk crystal, with 7 atomic layers and an H-capped back. The lowest 2 layers and their H are held. For this record DFT relaxed all but the 32 held atoms of the slab's 84 (Ge₂₈Si₂₈H₂₅F₃), in a periodic cell of 11.07 by 11.07 Å at 90° (1.22 nm²) that is 27.5 Å high. The cell's sides and the held atoms' places were set beforehand, with our DFT code, another plane-wave PAW code.", "dft": "Plane-wave PAW DFT in VASP 6.6.1, with a cutoff of 500 eV, a 2×2 mesh of k-points shifted from Γ by 0.5 and 0.5 of a step, Gaussian smearing of 0.01 eV and a dipole correction. Each gas is one molecule in a box, at the same cutoff. The PAW datasets are VASP's F_GW_new, Ge_GW, Ge_d, H_GW, O_GW_new and Si, whose projectors are applied in real space on slabs. Of an element's two, the one with the d shell as valence is for its atoms in the bonds that the search named, those that leave, those bound to N, O or F before the step, and a gas's. Structures were converged on r²SCAN+rVV10's own forces, to 0.03 eV/Å unless a doubt says otherwise, by our optimiser, in which a learned potential only chooses the next point. Each energy is then a single point from a fresh start, with its total moment held at a whole number. Where a closed shell on a slab had orbitals that polarise easily, or a narrow gap, a start with opposed moments was tried too, and a triplet if that won, if the gap was narrow or, in r²SCAN+rVV10, if one atom had filled and empty levels close together. A molecule with a small gap was tried at other total moments. Other methods began from r²SCAN+rVV10's moments, and on a slab kept an open shell's total. The lowest state is given, and that search can miss a lower one. The values in HSE06-D3(BJ), rev-vdW-DF2 and RPBE are such single points on r²SCAN+rVV10's structures, and not those methods' own minima or saddles. RPBE has no dispersion term, so can put a state that dispersion binds, as it does a large adsorbed molecule, far too high. Short launches in RPBE start each run, seed its spins, and print the charges of r²SCAN+rVV10's orbitals, which they then hold still. Their energies and forces, of which VASP can warn, aren't used. HSE06's exact exchange is on VASP's coarser grid (PRECFOCK = Fast), which by an estimate puts about 1% of such cases off by 0.02 to 0.05 eV, or over 10% of a small value.", "search": "Paths were searched with the potential PET-MAD (PET-MAD-S 1.6, learned from r²SCAN without spin), with D3(BJ) added. From 1 choice of reacting atoms it relaxed 152 poses with the bonds half made, tried to climb from 2 of them to saddles, and drove the bonds from 16 other starts, and found 12 paths, repeats included. 6 of the lowest paths were then tried in DFT. The record gives one that runs downhill from the gas if there is one, and otherwise the lowest, preferring those without side reactions. Each saddle has a negative curvature in DFT, and was followed down on both sides. A lower path, or another reaction altogether, may exist. Any barrier between the gas and the path's start wasn't searched for in DFT. Beside those counts, a second search from 21 new starts, with another learned potential, offered DFT two further paths. The path that is given came from it. The lowest product was also sought by a second search, from new starts.", "clusters": "A value “on a cluster” is the slab's in HSE06-D3(BJ), plus the named method's less HSE06-D3(BJ)'s on H16F4Ge2OSi4, which is cut from each structure around the reacting atoms, with H on its 11 cut bonds. A gas is its own cluster. Those runs are PySCF's, all-electron and scalar-relativistic (X2C), with density fitting and no counterpoise correction. The functionals are in x2c-TZVPPall with added diffuse functions, and the VV10 and rVV10 terms are evaluated on densities that were converged without them. Whatever the cluster leaves out, such as most of a molecule's binding by dispersion, stays the hybrid's. As a test of the cut, the change from r²SCAN+rVV10 to HSE06-D3(BJ) in the barrier differs by 0.05 eV between cluster and slab, or 2% of that value. In six steps of deposition, ωB97M-V's values on a cluster lay a mean 0.07 eV (6%) from its values on the whole slab in our DFT code, mostly binding more, and 0.19 eV (25%) for one adsorption.", "zero_point_terms": "They are harmonic, from the vibrations of 14 atoms at and around the reacting bonds, with all the others held. DFT's are from central differences of 0.03 Å, which soften the turning of an X–H, so that a free H₂'s or HF's reads up to about 200i cm⁻¹. "}, "known_errors": ["Where 17 saddles from the same search were set against experiments, mostly for small molecules on silicon and metals, r²SCAN+rVV10's energy from the gas was off by 0.38 eV on average (70% of their mean size), and too low in 16. Against seven measured activation energies of eliminations from silanes, halodisilanes and germanes in the gas, r²SCAN+rVV10 with zero-point terms was off by 0.18 eV on average (8%), and missed our mark on the changes between like reactions (0.28 eV off, or about 100% of their mean size). On those molecules ωB97M-V (7%) and CCSD(T) (5%) met our marks. The highest step of one atom's removal didn't predict the measured activation energies of eight whole etches of Si and SiO₂, and missed our mark. Three of those, all by halogens or their atoms, had a stage for which no path to a stable product was found, and the other five were off by 0.8 eV on average (about 80%). These checks, and any counts of repeated searches, are from calculations in our DFT code, another code. The quickest 26 of 28 steps that were searched afresh in both codes had the same sort of outcome, though in one a search found only a part of the path. Their r²SCAN+rVV10 barriers and other energies differed by a mean 0.018 eV (under 2%), and by at most 0.05 eV but for two reaction energies (0.13 and 0.28 eV), whose searches probably found different products. The other 2 weren't compared.", "In a random 44 steps with a whole barrier, a harder search from another seed moved that by a mean 0.04 eV (3%), and lowered no highest saddle by over 0.05 eV, but in two it found only a barrier 0.3 or 0.5 eV (5 or 48%) higher. Of eight with a partial or stray path, it lowered one by 1.05 eV (75% of those barriers' mean). Of 11 with no barrier, it gave a saddle in one. ", "Energies are electronic ones, extrapolated to no smearing, with no zero-point, thermal or entropy terms and no spin–orbit coupling. They hold for this slab and coverage, and the slab's size wasn't varied for this case.", "A surface that earlier steps prepared may not be in its lowest form. ", "The earlier steps leave the group in a pit, where its neighbours' new atoms can press on it, and its leaving relieves that strain. "], "doubts": ["The alloy is one random arrangement, with each layer half Ge and every dimer Si–Ge, whereas Ge gathers at a real face.", "Some of these results are doubtful; see the notes after them."], "reacting_bonds": {"mechanism_searched": "The reacting Ge atom gains F, and the Si atom from which it parts gains H. The proton goes by way of H₂O, which takes it and gives up one of its own.", "site_and_mechanism": "by a relay", "bonds_to_form": ["Ge54–F85", "O87–H86", "Si43–H88"], "bonds_to_break": ["F85–H86", "O87–H88", "Ge54–Si43"]}, "outcome": "One saddle was found on the path.", "values": [{"quantity": "barrier", "definition": "The energy of the saddle less that of the adsorbed complex. The path itself starts 0.14 eV above the latter, and no barrier between those two was calculated.", "eV": {"r²SCAN+rVV10": 2.25, "HSE06-D3(BJ)": 2.53, "rev-vdW-DF2": 2.28, "RPBE": 2.69, "ωB97M-V on a cluster": 2.7}}, {"quantity": "saddle's energy from the gas", "definition": "The energy of the saddle less that of the reactants apart. It's negative where the saddle lies below the gas's level.", "eV": {"r²SCAN+rVV10": 1.19, "HSE06-D3(BJ)": 1.61, "rev-vdW-DF2": 1.31, "RPBE": 2.33, "ωB97M-V on a cluster": 1.82}}, {"quantity": "reverse barrier", "definition": "The energy of the saddle less that of the path's end.", "eV": {"r²SCAN+rVV10": 1.92, "HSE06-D3(BJ)": 2.1, "rev-vdW-DF2": 1.78, "RPBE": 2.49, "ωB97M-V on a cluster": 2.44}}, {"quantity": "adsorption energy", "definition": "The energy of the adsorbed complex less that of the reactants apart. It's negative where the gas binds, before it reacts. Only places near the reacting sites were searched.", "eV": {"r²SCAN+rVV10": -1.06, "HSE06-D3(BJ)": -0.92, "rev-vdW-DF2": -0.97, "RPBE": -0.36, "ωB97M-V on a cluster": -0.88}}, {"quantity": "reaction energy", "definition": "The energy of the products apart less that of the reactants apart. It's negative where the step releases energy. The surface after was relaxed from this path's end, and may not be in its lowest form.", "eV": {"r²SCAN+rVV10": 0.25, "HSE06-D3(BJ)": 0.32, "rev-vdW-DF2": 0.33, "RPBE": -0.34, "ωB97M-V on a cluster": 0.22}}, {"quantity": "reaction energy before anything leaves", "definition": "The energy of the path's end less that of the reactants apart.", "eV": {"r²SCAN+rVV10": -0.72, "HSE06-D3(BJ)": -0.49, "rev-vdW-DF2": -0.47, "RPBE": -0.16, "ωB97M-V on a cluster": -0.63}}, {"quantity": "desorption energy of what leaves", "definition": "The energy of the products apart less that of the path's end. It includes the surface's relaxation afterwards, and no barrier to it was searched for.", "eV": {"r²SCAN+rVV10": 0.97, "HSE06-D3(BJ)": 0.81, "rev-vdW-DF2": 0.79, "RPBE": -0.18, "ωB97M-V on a cluster": 0.84}}], "notes": ["A separate search over sites and conformers found no product of this equation alone that lies more than 0.05 eV below this path's."], "states": {"about": "All of these are r²SCAN+rVV10's, unless a key names another method. An atom's number is its place in the cell, and a bonded neighbour is any atom within about 1.3 times the sum of the covalent radii, which at a saddle can be a mere contact. Energies count from the surface before the step, with any arriving gas far away. An imaginary wavenumber is from DFT's curvature along a direction that the optimiser's model gave, so its size is roughly a lower limit. Stiff vibrations are the harmonic ones above 1300 cm⁻¹, of the atoms around the reacting bonds alone. A slab's gap and edges are those of the whole thin slab at its k-points, surface states and underside included, so they aren't the material's own. Those points omit Γ, so they can overstate even the slab's gap, and serve only to compare states. Where a molecule has no bound empty level, its LUMO is a state of its box. The dipole is the whole cell's, and is positive where its positive end is on top. Bader's charges are left out where their basins were doubtful, and on a slab with covalent bonds between like atoms, where their signs can mislead. Hirshfeld's are on another scale, and are usually several times smaller. ", "in_order": [{"state": "the surface before the step", "is": "a minimum", "lengths_Å": {"Ge54–Si43": 2.39}, "stiff_vibrations_per_cm": [2188], "bonded_neighbours_Å": {"Si43": "Si51 2.35, Si34 2.38, Si35 2.38, Ge54 2.39", "Ge54": "F80 1.73, F83 1.75, F81 1.75, Si43 2.39"}, "hirshfeld_charges_e": {"Si43": 0.03, "Ge54": 0.47}, "gap_eV": {"r²SCAN+rVV10": 1.81, "HSE06-D3(BJ)": 2.22}, "band_edges_from_the_vacuum_eV": {"r²SCAN+rVV10": {"highest_filled": -5.65, "lowest_empty": -3.84}, "HSE06-D3(BJ)": {"highest_filled": -5.89, "lowest_empty": -3.67}}, "dipole_e_Å": -0.38}, {"state": "the first arriving gas", "is": "a molecule of HF", "lengths_Å": {"F85–H86": 0.92}, "stiff_vibrations_per_cm": [4055], "bonded_neighbours_Å": {"F85": "H86 0.92", "H86": "F85 0.92"}, "hirshfeld_charges_e": {"F85": -0.22, "H86": 0.22}, "homo_lumo_gap_eV": {"r²SCAN+rVV10": 9.72, "HSE06-D3(BJ)": 10.73}}, {"state": "the second arriving gas", "is": "a molecule of H₂O", "lengths_Å": {"O87–H88": 0.96}, "stiff_vibrations_per_cm": [1629, 3778, 3882], "bonded_neighbours_Å": {"O87": "H88 0.96, H89 0.96", "H88": "O87 0.96"}, "hirshfeld_charges_e": {"O87": -0.31, "H88": 0.15}, "homo_lumo_gap_eV": {"r²SCAN+rVV10": 7.19, "HSE06-D3(BJ)": 7.95}}, {"state": "the adsorbed complex", "is": "a minimum off the path, the lowest that was found with the gas whole, which may lie at another site", "energy_eV": -1.06, "lengths_Å": {"O87–H86": 1.52, "F85–H86": 0.98, "O87–H88": 0.96, "H89–F83": 1.73, "F85–Ge44": 3.15}, "stiff_vibrations_per_cm": [1634, 2200, 2951, 3544, 3818], "bonded_neighbours_Å": {"Ge44": "Si51 2.37, Ge52 2.42, Ge36 2.43, Ge39 2.45", "F83": "Ge54 1.79", "F85": "H86 0.98", "H86": "F85 0.98", "O87": "H88 0.96, H89 0.98", "H88": "O87 0.96", "H89": "O87 0.98"}, "hirshfeld_charges_e": {"Ge44": 0.01, "F83": -0.2, "F85": -0.21, "H86": 0.12, "O87": -0.21, "H88": 0.18, "H89": 0.13}, "gap_eV": {"r²SCAN+rVV10": 1.8, "HSE06-D3(BJ)": 2.21}, "dipole_e_Å": -0.08}, {"state": "the path's start", "is": "a minimum", "energy_eV": -0.91, "lengths_Å": {"Ge54–F85": 2.88, "O87–H86": 1.5, "Si43–H88": 5.58, "F85–H86": 0.98, "O87–H88": 0.96, "Ge54–Si43": 2.42}}, {"state": "the saddle", "is": "a saddle", "energy_eV": 1.19, "lengths_Å": {"Ge54–F85": 1.83, "O87–H86": 1.0, "Si43–H88": 1.91, "F85–H86": 1.61, "O87–H88": 1.28, "Ge54–Si43": 2.99}, "angles_deg": {"H86–F85–Ge54": 100, "Si43–Ge54–F85": 104, "F85–H86–O87": 142, "H88–O87–H86": 96, "O87–H88–Si43": 158, "Ge54–Si43–H88": 49}, "imaginary_wavenumber_per_cm": 1097, "stiff_vibrations_per_cm": [1330, 1621, 2141, 3219, 3618], "bonded_neighbours_Å": {"Si43": "Si51 2.35, Si35 2.39, Si34 2.43", "Ge54": "H84 1.74, F81 1.74, F80 1.77, F83 1.79, F85 1.83", "F85": "Ge54 1.83", "H86": "O87 1.00", "O87": "H89 0.98, H86 1.00", "H88": "none"}, "hirshfeld_charges_e": {"Si43": 0.01, "Ge54": 0.51, "F85": -0.2, "H86": 0.14, "O87": -0.13, "H88": 0.04}, "gap_eV": {"r²SCAN+rVV10": 1.35, "HSE06-D3(BJ)": 1.78}, "dipole_e_Å": -0.13, "other_bonds_since_the_reactants": "Ge54–H84 formed"}, {"state": "the path's end", "is": "a minimum", "energy_eV": -0.72, "lengths_Å": {"Ge54–F85": 1.71, "O87–H86": 0.97, "Si43–H88": 1.48, "F85–H86": 3.34, "O87–H88": 3.6, "Ge54–Si43": 4.45}, "stiff_vibrations_per_cm": [1608, 2061, 2197, 3543, 3773], "bonded_neighbours_Å": {"Si43": "H88 1.48, Si51 2.33, Si35 2.35, Si34 2.38", "Ge54": "F85 1.71, F80 1.72, F83 1.73, F81 1.73, O87 2.14", "F85": "Ge54 1.71", "H86": "O87 0.97", "O87": "H86 0.97, H89 0.98, Ge54 2.14", "H88": "Si43 1.48"}, "hirshfeld_charges_e": {"Si43": 0.05, "Ge54": 0.69, "F85": -0.2, "H86": 0.2, "O87": -0.18, "H88": -0.08}, "gap_eV": {"r²SCAN+rVV10": 1.83, "HSE06-D3(BJ)": 2.24}, "dipole_e_Å": 0.12, "other_bonds_since_the_reactants": "Ge54–O87 formed"}, {"state": "the surface after the step", "is": "a minimum", "lengths_Å": {"Si43–H88": 1.49}, "stiff_vibrations_per_cm": [2161, 2179], "bonded_neighbours_Å": {"Si43": "H88 1.49, Si51 2.34, Si35 2.36, Si34 2.37", "H88": "Si43 1.49"}, "hirshfeld_charges_e": {"Si43": 0.05, "H88": -0.07}, "gap_eV": {"r²SCAN+rVV10": 1.83, "HSE06-D3(BJ)": 2.24}, "band_edges_from_the_vacuum_eV": {"r²SCAN+rVV10": {"highest_filled": -5.09, "lowest_empty": -3.26}, "HSE06-D3(BJ)": {"highest_filled": -5.29, "lowest_empty": -3.06}}, "dipole_e_Å": 0.01}, {"state": "the first leaving gas", "is": "a molecule of GeF₄", "lengths_Å": {"Ge54–F85": 1.69}, "bonded_neighbours_Å": {"Ge54": "F80 1.69, F85 1.69, F81 1.69, F83 1.69", "F85": "Ge54 1.69"}, "hirshfeld_charges_e": {"Ge54": 0.79, "F85": -0.2}, "homo_lumo_gap_eV": {"r²SCAN+rVV10": 8.15, "HSE06-D3(BJ)": 9.75}}, {"state": "the second leaving gas", "is": "a molecule of H₂O", "lengths_Å": {"O87–H86": 0.96}, "stiff_vibrations_per_cm": [1637, 3782, 3885], "bonded_neighbours_Å": {"H86": "O87 0.96", "O87": "H86 0.96, H89 0.96"}, "hirshfeld_charges_e": {"H86": 0.15, "O87": -0.31}, "homo_lumo_gap_eV": {"r²SCAN+rVV10": 7.19, "HSE06-D3(BJ)": 7.96}}]}, "structures": {"about": "Positions in Å of the reacting groups and the atoms that hold them, with the vacuum along +z. The minima and saddles are r²SCAN+rVV10's. The slab is periodic in its plane, so two bonded atoms may be printed a cell apart.", "the path's start": "Si34 5.59 8.30 12.65; Si35 2.70 10.99 12.50; Si43 4.25 9.84 13.91; Si51 5.09 11.65 15.15; Ge54 3.61 8.44 15.77; F80 4.98 8.58 16.91; F81 2.37 8.27 16.97; F83 3.89 6.74 15.41; H84 1.97 8.04 14.56; F85 2.97 10.91 17.10; H86 3.38 10.59 17.94; O87 4.12 9.93 19.06; H88 4.81 10.48 19.43; H89 4.58 9.27 18.50", "the saddle": "Si34 5.54 8.33 12.73; Si35 2.74 11.00 12.53; Si43 4.12 9.79 14.06; Si51 5.10 11.65 15.09; Ge54 3.07 7.74 15.97; F80 4.12 8.25 17.30; F81 2.57 6.16 16.52; F83 4.38 7.02 15.00; H84 2.11 7.81 14.53; F85 1.59 8.52 16.71; H86 2.18 9.98 17.04; O87 2.97 10.57 16.87; H88 3.33 9.98 15.79; H89 3.65 10.21 17.47", "the path's end": "Si34 5.56 8.30 12.64; Si35 2.74 11.06 12.39; Si43 4.14 9.81 13.80; Si51 5.00 11.56 15.09; Ge54 3.50 7.38 17.48; F80 4.17 6.92 18.99; F81 3.02 5.82 16.93; F83 4.64 7.72 16.22; H84 2.13 7.69 14.88; F85 1.97 8.14 17.47; H86 4.85 9.17 18.81; O87 4.15 9.30 18.16; H88 3.20 9.09 14.70; H89 4.52 9.85 17.45"}, "notes_on_the_results": {"doubts": ["Another proposed path, which might be lower, came to nothing in DFT. It reacted in another way first."]}, "run_times": ["search for the lowest product with the learned potential PET-MAD and D3(BJ), 4 runs (82 to 89 atoms): 91 to 248 s each on 16 vCPUs (AMD EPYC).", "relaxations with the learned potential PET-MAD and D3(BJ) (84 atoms): 170 s on 8 vCPUs (AMD EPYC).", "search for the step's paths with the learned potential PET-MAD and D3(BJ) (89 atoms): 2,648 s on 16 vCPUs (AMD EPYC).", "starts for a second search with the learned potential PET-MAD and D3(BJ) (89 atoms): 262 s on 8 vCPUs (AMD EPYC).", "searches for saddles and their ends with a learned potential, and not DFT (89 atoms): 207 s on one shared H100.", "single points on a second search's paths with the learned potential PET-MAD and D3(BJ) (89 atoms): 72 s on 4 vCPUs (Intel Xeon).", "first guesses at the step's saddles with the learned potential PET-MAD and D3(BJ) (86 atoms): 243 s on 16 vCPUs (AMD EPYC).", "relaxations with a learned potential, and not DFT (81 atoms): 13 s on one shared H100.", "checks of the proposed structures with the learned potential PET-MAD and D3(BJ) (86 atoms): 78 s on 8 vCPUs (AMD EPYC).", "single points of a molecule or a capped cluster in HSE06-D3(BJ), ωB97M-V, r²SCAN+rVV10, in a triple-zeta basis, in PySCF, 4 runs (22 to 27 atoms): 148 to 186 s each on 16 vCPUs (AMD EPYC).", "single points of a molecule or a capped cluster in HSE06-D3(BJ), ωB97M-V, r²SCAN+rVV10, in a triple-zeta basis, in PySCF, 5 runs (2 to 19 atoms): 10 to 121 s each on 8 vCPUs (AMD EPYC)."]}